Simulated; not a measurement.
{"formula": "K4MgU3N8", "space_group": "R-3m", "property": "band gap", "method": {"name": "HSE06, without phonons or spin–orbit coupling, but for the values that name the coupling", "program": "dft", "known_error": "In our three tests on gaps that end in an empty f level, HSE06 without spin–orbit coupling lay 0 to 1.1 eV above the measured optical gap."}, "notes": ["Whether the gap is direct is left open, since the calculated cell is nearly 4 copies of a smaller one, whose bands it folds together.", "The change that spin–orbit coupling makes to the gap is from HSE06 made self-consistent with it.", "The remaining notes are on the crystal's structure and ground state.", "In our tests against measurement, r²SCAN bound U₂N₃ too strongly, by 0.12 to 0.15 eV per atom, though it had UN's formation energy right."], "values": {"band_gap_eV": 2.58, "gap_type": null, "least_direct_gap_eV": null, "band_gap_with_spin_orbit_eV": 2.32}, "structure": {"cell": {"a": 6.91, "c": 18.956}, "sites": [["K", "3a", 0, 0, 0], ["K", "9e", 0.5, 0, 0], ["Mg", "3b", 0, 0, 0.5], ["U", "9d", 0.5, 0, 0.5], ["N", "6c", 0, 0, 0.2222], ["N", "18h", 0.1535, 0.8465, 0.1129]], "relaxed_in": "r²SCAN", "starting_structure": "a calculated one from the Alexandria database"}, "ground_state": {"method": "r²SCAN", "program": "dft", "energy_above_hull_meV_per_atom": 14, "band_gap_eV": 1.43, "band_gap_with_spin_orbit_eV": 1.05, "magnetic_order": "none"}, "run_times": {"this_property": ["HSE06 single point with band energies, 2 runs (16 atoms): 44 s (16 k-points, bands at 3 k-points) and 2.0 min (4×4×4 k-mesh, bands at 2 k-points) on 16 vCPUs (Intel Xeon).", "HSE06+SOC single point with band energies (16 atoms, 16 k-points, bands at 3 k-points): 4.2 min on 16 vCPUs (Intel Xeon).", "Together these used 1.8 vCPU-hours."]}}